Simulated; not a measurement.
{"formula": "ZnBr2", "space_group": "I4_1/acd", "property": "point defect", "of": {"defect": "Mn on Zn's site"}, "method": {"name": "r²SCAN+rVV10 supercell at one k-point, searched from several starting structures in PBEsol, corrected for its size, and set against HSE06's band edges", "program": "VASP 6.6.1, with our DFT code for the band edges and the permittivity, and pydefect 0.10.1 for the correction", "known_error": "Twenty-nine levels of Ti to Cu, nearly all in tetrahedral semiconductors, were 0.2 eV from measured ones on average, but both in gaps of over 3.5 eV were 0.8 too high; formation energies were 0.5 eV off for Schottky and Frenkel pairs, nearly all in halides, and a like calculation of neutral oxygen vacancies was 0.8 eV off."}, "notes": ["Charges from +3 to −3 were calculated, in a supercell of 48 atoms whose images lie 11.2 Å apart. There, at one mean-value k-point, away from Γ, VASP relaxed 43 defect structures with PBEsol, and then, with r²SCAN+rVV10, the best at each charge that the defect held. A relaxation stops, often at its first step in the second functional, once it is predicted to gain under 4 meV more in the first or 8 meV in the second, and that gain is counted. One that runs out of steps may have up to 50 meV left. The size correction (after Kumagai and Oba) uses a static permittivity of 4.9 to 5.4 by axis.", "The remaining notes are on the crystal's structure and ground state.", "The gap of a halide in r²SCAN+rVV10 is typically 25 to 35% too narrow, by our tests."], "caution": "Some of these results are doubtful; see the notes after them.", "values": {"host_band_gap_eV": 4.51, "stable_charges": [1, 0, -2], "further_charges_may_be_stable": true, "transition_levels": [{"charges": "+1/0", "above_valence_band_eV": 0.31, "below_conduction_band_eV": 4.2}, {"charges": "0/-2", "above_valence_band_eV": 4.44, "below_conduction_band_eV": 0.08}], "formation_energy_with_fermi_level_at_valence_band_top_eV": {"+1": -0.04, "0": 0.27, "-1": 4.77, "-2": 9.15}, "formation_energy_with_fermi_level_in_mid_gap_eV": 0.27, "growth_for_these_energies": {"favours_the_defect": "most", "chemical_potentials_from_elements_at_0_K_eV": {"Mn": -0.62, "Zn": 0.0}, "in_equilibrium_with": ["solid MnBr₂ from the Materials Project"]}, "unpaired_electrons": {"+1": 4, "0": 5, "-2": 5}, "capture_of_a_carrier": {"charge_before": 1, "captures": "electron", "zero_phonon_line_eV": 4.2, "relaxation_energy_eV": 0.42, "mean_phonon_energy_meV": 20, "huang_rhys_factor": null, "classical_barrier_to_nonradiative_capture_eV": null, "emission_peak_if_radiative_eV": 3.78, "emission_width_at_300_K_eV": 0.36}}, "structure": {"origin_choice": 2, "cell": {"a": 11.204, "c": 21.837}, "sites": [["Zn", "32g", 0.1159, 0.1244, 0.3128], ["Br", "16d", 0, 0.25, 0.0042], ["Br", "16e", 0.2429, 0, 0.25], ["Br", "32g", 0.0082, -0.0015, 0.8755]], "relaxed_in": "r²SCAN+rVV10", "starting_structure": "a measured one from the Crystallography Open Database"}, "ground_state": {"method": "r²SCAN+rVV10", "program": "our DFT code", "energy_above_hull_meV_per_atom": 0, "magnetic_order": "none"}, "notes_on_the_results": {"notes": ["Aligned by the mean electrostatic potential, HSE06's valence-band top lies 0.48 eV below r²SCAN+rVV10's, and its conduction-band bottom 0.30 eV above r²SCAN+rVV10's, whose gap is 3.73 eV with the supercell's settings. Unless it is said below, a deep level stays put while those edges move, so its depth changes by that edge's shift.", "The level (0/−2) takes more than one electron at once, but there the charge −1 lies 0.06 eV higher, so near that a negative U isn't shown.", "At a charge of +1, with four unpaired electrons and 93% of the atoms' spin on one Mn, it has 4 Br at 2.40 to 2.43 Å, where Zn had 4 Br at 2.41 Å. At a charge of 0, with five unpaired electrons and 97% of the atoms' spin on one Mn, it has 4 Br at 2.51 Å, where Zn had 4 Br at 2.41 Å. At a charge of −2, with five unpaired electrons and 95% of the atoms' spin on one Mn, it has 4 Br at 2.53 to 2.67 Å and 3 Zn at 2.87 to 3.04 Å, where Zn had 4 Br at 2.41 Å, and lies 0.3 Å off the site, and one Zn atom has moved 0.9 Å towards the defect's site.", "At a charge of +1 the defect can capture an electron from the conduction-band bottom, which frees 4.20 eV. The atoms then move, by 5.0 amu^½ Å in mass-weighted distance, and give 0.42 eV to phonons, so the emission peaks at 3.78 eV. Of that relaxation, 0.14 eV is the correction for the cell's size, mostly for the ions' polarisation beyond it. The motion and its forces are only those within the cell. By the forces that set off that motion, the phonons' mean energy is 20 meV. That makes the band 0.22 eV wide at half its height in the cold, and 0.36 eV at 300 K. The classical barrier to capture and the Huang–Rhys factor are too sensitive to the small forces that were left on the initial structure to be given. Any error in HSE06's gap passes into these energies. Stiff modes rule the phonons' mean energy, so a Huang–Rhys factor made from it would be a lower bound. This isn't the light of a transition within Mn's own d or f shells, which wasn't calculated. In our tests in GaN, this method's emission peaks were 0.15 to 0.9 eV too low.", "Where Mn has a partly filled d or f shell, its levels are less sure, since r²SCAN misplaces such a shell. That near the conduction-band bottom, and at so high a charge, (0/−2) may not lie in the gap at all, given the error of the correction for the cell's size.", "Br₂ is taken as no richer than at 1000 K and 1 bar, and all else is at 0 K. Elemental Mn is taken as antiferromagnetic, body-centred cubic δ-Mn. That came out below α-Mn, the real form at room temperature, in the collinear magnetic orders that we calculated. With the Fermi level less than 0.04 eV above the valence-band top its energy is below zero, so it would form until it had pushed the Fermi level back.", "The level (+1/0) lies inside r²SCAN's own valence band, and would leave the gap if it moved with that edge to HSE06's. The level (0/−2) lies inside r²SCAN's own conduction band, and would leave the gap if it moved with that edge to HSE06's. By this method, the last hole at a charge of +1 is bound hardly more deeply, if at all, than one that traps itself in the perfect crystal, which gains 0.34 eV with its self-interaction avoided. So it may belong or pass to the host, and that charge may not be stable. Only the nearest neighbours are listed, so longer bonds may be left out. HSE06 often makes so wide a gap too narrow, by a few tenths of an eV or, in the widest, by over 2 eV, so levels may lie further from one edge or both than is given, and one just inside the true gap may be missed. The edges' error also passes into the formation energies of charged states, and of those with a shallow or localised carrier.", "Another form of this crystal is 1 meV per atom lower, so this one may be unstable to a distortion that this supercell can't hold.", "At one or more charges, the potentials at the distant atoms, on which the correction for the supercell's size is aligned, disagree among themselves. So that correction is unusually uncertain there, and the values that it's likeliest to spoil aren't given."]}, "run_times": {"this_property": ["Our DFT code, r²SCAN single point (48 atoms, 2×2×2 k-mesh): 24 s on 4 vCPUs (AMD EPYC).", "Our DFT code, r²SCAN single point (48 atoms, 32 k-points): 14 s on 16 vCPUs (AMD EPYC).", "Our DFT code, r²SCAN single point with band energies, 3 runs (48 atoms): from 7 s (2×2×2 k-mesh, bands at 3 k-points) to 24 s (2×2×2 k-mesh, bands at 20 k-points) on 16 vCPUs (AMD EPYC), summing to 40 s.", "Our DFT code, HSE06 single point (48 atoms, 9 k-points): 2.9 min on 32 vCPUs (Intel Xeon).", "Our DFT code, r²SCAN DFPT Γ-point phonons, permittivity and Born charges with their ground state (48 atoms, 2×2×2 k-mesh, further k-points of its own for the field's response): 82 s on 16 vCPUs (AMD EPYC).", "pydefect, finite-size charge corrections, 46 runs: 1 to 4 s each on 4 vCPUs, summing to 1.8 min.", "Its runs, timed or not, include those on the perfect crystal, and any on an element, but not those behind its hull of competing phases."]}}